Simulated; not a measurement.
{"formula": "Tl3Sc2PuTe6", "space_group": "C2/m", "property": "magnetic ground state among collinear orders", "method": {"name": "r²SCAN+rVV10", "program": "dft", "known_error": "On compounds of Ce, Yb and the actinides in our tests, it told rightly whether a magnet has a net moment or is an antiferromagnet in 29 of 41, and gave moments to 30 of 43 that have no magnetic order."}, "notes": ["The moments are spins alone, and a site's is that within a sphere whose radius is about 0.4 of its atom's shortest bond.", "The values with spin–orbit coupling rest on a further run, with no atom moved and the spins started along c. All the others leave it out. A small change in an actinide's spin doesn't show that the coupling matters little.", "A partly filled 5f shell has several states in r²SCAN, and a calculation can end in one that is up to 0.1 eV per atom above the lowest, with another gap and another ranking of the magnetic orders.", "The moments on plutonium are the spins alone, without the orbital moment, which opposes the spin and is usually as large or larger. The real moments on plutonium, and their order, may be quite different, or they may vanish. With five 5f electrons plutonium's real moment is about 1 μB at most, and with six it is zero, so a larger spin here doesn't mean a larger real moment.", "The nearest spins form triangles, whose three spins can't all be opposed. So a non-collinear order, which this search leaves out, may be lower."], "caution": "Some of these results are doubtful; see the notes after them.", "values": {"magnetic_order": "antiferromagnetic", "kind_of_order_is_decided_in_this_method": false, "net_moment_μB_per_formula_unit": 0.0, "site_moments_μB": {"Pu": [4.98, -4.98]}, "with_spin_orbit": {"sizes_of_spin_moments_μB": {"Pu": 4.78}}, "without_it_on_the_same_k_points": {"sizes_of_spin_moments_μB": {"Pu": 4.98}}, "list_of_orders": [{"order": "the ground state's order (spins opposed in all of the Pu–Pu pairs at 7.49 Å, half at 7.51 Å and none at 8.40 Å)", "energy_meV_per_magnetic_atom": -85}, {"order": "spins opposed in none of the Pu–Pu pairs at 7.49 Å, all at 7.51 Å and all at 8.40 Å", "energy_meV_per_magnetic_atom": -85}, {"order": "spins opposed in none of the Pu–Pu pairs at 7.49 Å, none at 7.51 Å and all at 8.40 Å", "energy_meV_per_magnetic_atom": -84}, {"order": "spins opposed in all of the Pu–Pu pairs at 7.49 Å, half at 7.51 Å and all at 8.40 Å", "energy_meV_per_magnetic_atom": -84}, {"order": "parallel spins", "energy_meV_per_magnetic_atom": 0}]}, "structure": {"cell": {"a": 7.506, "b": 12.994, "c": 8.391, "beta": 107.35}, "sites": [["Tl", "2a", 0, 0, 0], ["Tl", "4g", 0, 0.34, 0], ["Sc", "4h", 0, 0.1678, 0.5], ["Pu", "2d", 0, 0.5, 0.5], ["Te", "4i", 0.2178, 0, 0.7053], ["Te", "8j", 0.2456, 0.3249, 0.7109]], "relaxed_in": "r²SCAN+rVV10", "starting_structure": "a calculated one from the Alexandria database"}, "ground_state": {"method": "r²SCAN+rVV10", "program": "dft", "energy_above_hull_meV_per_atom": 4}, "notes_on_the_results": {"notes": ["By their coarse meshes of k-points, the list's energies can be several meV off.", "The magnetic order is undecided, since the states that were compared may fill their orbitals differently. The values are for the one that ends lowest. Spins are opposed in 2/3 of the Pu–Pu pairs at 7.50 Å and in none at 8.39 Å. The spins form alternating (110) layers, 6.3 Å apart. With its spins parallel, the net moment is 5.00 μB per formula unit, which counts the spin outside the spheres too.", "This is the lowest state found from six collinear starts. The list's distances and energies, per Pu, are from rougher runs with fewer k-points, on the structure relaxed from parallel spins. With the two compared states relaxed and with the full k-points, this state lies 4.3 meV per Pu below parallel spins. The list leaves out further states, from −79 up. In the list, the state at 0 is a metal.", "Started afresh as the opposed orders were, parallel spins lie at −81 meV per Pu too, with another filling of the orbitals. So the differences from parallel spins in the list aren't couplings of the spins, and the order is in doubt.", "In its magnetic order, a distortion strains the crystal by up to 0.3%, which is averaged out in the structure that is given.", "The ground state's band edges weren't searched for again with spin–orbit coupling, so its gap with that may be too wide.", "In r²SCAN+rVV10, a gap as narrow as this crystal's is often half the real one, or less."]}}